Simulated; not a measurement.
{"formula": "Gd2Ge2O7", "space_group": "P1", "property": "infrared spectrum", "method": {"name": "r²SCAN, from the harmonic vibrations at Γ and the Born charges, with those charges from Berry phases, and with the electronic permittivity in HSE06", "program": "dft", "known_error": "In our tests of r²SCAN on 200 measured infrared and Raman lines of 41 crystals, half of the frequencies were within 1.6% and nine in ten within 7%, soft ones worst, but no intensity was compared with a measurement; none of those tests was on a magnet."}, "notes": ["By symmetry, the optical modes are 63A, seen in both Raman and infrared spectra.", "Only a few kinds of bond are examined in naming a mode's motion, so it may also stretch others.", "The lines are at their harmonic, transverse frequencies. Stability away from Γ wasn't calculated. Intensities are areas, averaged over directions and for a mole of the formula as it's written. A relative one has the largest as 100. Only the main shares of the kinetic energy are given.", "The remaining notes are on the crystal's structure and ground state.", "A crystal with this formula and space group has been made, but this one began from another, predicted structure, and needn't have the same arrangement of atoms.", "The gap in r²SCAN is typically 20 to 30% too narrow, by our tests.", "r²SCAN can choose the wrong magnetic order, or give one to a crystal that really has none."], "caution": "Some of these results are doubtful; see the notes after them.", "structure": {"cell": {"a": 6.749, "b": 6.846, "c": 6.899, "alpha": 64.54, "beta": 86.8, "gamma": 87.49}, "sites": [["Gd", "1a", 0, 0, 0], ["Gd", "1a", 0.0619, 0.5107, 0.4908], ["Gd", "1a", 0.3028, 0.9784, 0.4982], ["Gd", "1a", 0.5803, 0.4293, 0.8476], ["Ge", "1a", 0.1137, 0.4714, 0.9784], ["Ge", "1a", 0.4708, 0.8707, 0.0381], ["Ge", "1a", 0.5661, 0.4263, 0.353], ["Ge", "1a", 0.8062, 0.9903, 0.5044], ["O", "1a", 0.0229, 0.6132, 0.1231], ["O", "1a", 0.2539, 0.6055, 0.7328], ["O", "1a", 0.2586, 0.2361, 0.1087], ["O", "1a", 0.2902, 0.9591, 0.8509], ["O", "1a", 0.3412, 0.3245, 0.4805], ["O", "1a", 0.3596, 0.7835, 0.2957], ["O", "1a", 0.5656, 0.6052, 0.0761], ["O", "1a", 0.62, 0.8194, 0.6553], ["O", "1a", 0.6606, 0.054, 0.9663], ["O", "1a", 0.6686, 0.2043, 0.3033], ["O", "1a", 0.7151, 0.4824, 0.5148], ["O", "1a", 0.9253, 0.3816, 0.8667], ["O", "1a", 0.9734, 0.8768, 0.373], ["O", "1a", 0.978, 0.0956, 0.6153]], "relaxed_in": "r²SCAN", "starting_structure": "a calculated one from the Open Quantum Materials Database"}, "values": {"infrared_active_lines": 63, "strongest_line_cm-1": 677, "its_intensity_km_per_mol": 613, "total_intensity_km_per_mol": 7581, "highest_polar_longitudinal_frequency_cm-1": 866, "lines": [{"frequency_cm-1": 43, "symmetry": "A", "relative_intensity": 3, "raman_active": true, "kinetic_energy": "Gd 72%, O 16%"}, {"frequency_cm-1": 53, "symmetry": "A", "relative_intensity": 0, "raman_active": true, "kinetic_energy": "Gd 62%, O 21%, Ge 17%"}, {"frequency_cm-1": 73, "symmetry": "A", "relative_intensity": 3, "raman_active": true, "kinetic_energy": "Gd 69%, O 18%"}, {"frequency_cm-1": 87, "symmetry": "A", "relative_intensity": 1, "raman_active": true, "kinetic_energy": "Gd 78%"}, {"frequency_cm-1": 93, "symmetry": "A", "relative_intensity": 4, "raman_active": true, "kinetic_energy": "Gd 76%"}, {"frequency_cm-1": 102, "symmetry": "A", "relative_intensity": 4, "raman_active": true, "kinetic_energy": "Gd 72%, Ge 17%"}, {"frequency_cm-1": 112, "symmetry": "A", "relative_intensity": 2, "raman_active": true, "kinetic_energy": "Gd 60%, Ge 28%"}, {"frequency_cm-1": 116, "symmetry": "A", "relative_intensity": 7, "raman_active": true, "kinetic_energy": "Gd 46%, O 28%, Ge 26%"}, {"frequency_cm-1": 119, "symmetry": "A", "relative_intensity": 10, "raman_active": true, "kinetic_energy": "Gd 68%, O 17%"}, {"frequency_cm-1": 133, "symmetry": "A", "relative_intensity": 9, "raman_active": true, "kinetic_energy": "Gd 47%, Ge 27%, O 27%"}, {"frequency_cm-1": 142, "symmetry": "A", "relative_intensity": 25, "raman_active": true, "kinetic_energy": "O 43%, Gd 32%, Ge 25%"}, {"frequency_cm-1": 148, "symmetry": "A", "relative_intensity": 7, "raman_active": true, "kinetic_energy": "O 43%, Ge 29%, Gd 28%"}, {"frequency_cm-1": 159, "symmetry": "A", "relative_intensity": 23, "raman_active": true, "kinetic_energy": "O 50%, Ge 31%, Gd 19%"}, {"frequency_cm-1": 166, "symmetry": "A", "relative_intensity": 13, "raman_active": true, "kinetic_energy": "Gd 35%, O 35%, Ge 31%"}, {"frequency_cm-1": 167, "symmetry": "A", "relative_intensity": 15, "raman_active": true, "kinetic_energy": "O 38%, Ge 33%, Gd 29%"}, {"frequency_cm-1": 178, "symmetry": "A", "relative_intensity": 17, "raman_active": true, "kinetic_energy": "O 45%, Ge 34%, Gd 22%"}, {"frequency_cm-1": 182, "symmetry": "A", "relative_intensity": 17, "raman_active": true, "kinetic_energy": "O 43%, Ge 33%, Gd 24%"}, {"frequency_cm-1": 189, "symmetry": "A", "relative_intensity": 15, "raman_active": true, "kinetic_energy": "O 42%, Gd 34%, Ge 24%"}, {"frequency_cm-1": 191, "symmetry": "A", "relative_intensity": 10, "raman_active": true, "kinetic_energy": "O 57%, Ge 27%, Gd 16%"}, {"frequency_cm-1": 207, "symmetry": "A", "relative_intensity": 7, "raman_active": true, "kinetic_energy": "O 63%, Ge 24%"}, {"frequency_cm-1": 213, "symmetry": "A", "relative_intensity": 11, "raman_active": true, "kinetic_energy": "O 67%, Ge 25%", "motion": "bends Ge₃O₁₀ groups"}, {"frequency_cm-1": 216, "symmetry": "A", "relative_intensity": 9, "raman_active": true, "kinetic_energy": "O 41%, Ge 35%, Gd 25%"}, {"frequency_cm-1": 231, "symmetry": "A", "relative_intensity": 17, "raman_active": true, "kinetic_energy": "O 63%, Ge 21%, Gd 16%", "motion": "bends Ge₃O₁₀ groups"}, {"frequency_cm-1": 234, "symmetry": "A", "relative_intensity": 0, "raman_active": true, "kinetic_energy": "O 81%", "motion": "bends Ge₃O₁₀ groups"}, {"frequency_cm-1": 239, "symmetry": "A", "relative_intensity": 18, "raman_active": true, "kinetic_energy": "O 76%, Ge 19%", "motion": "bends Ge₃O₁₀ groups"}, {"frequency_cm-1": 242, "symmetry": "A", "relative_intensity": 2, "raman_active": true, "kinetic_energy": "O 73%, Ge 19%"}, {"frequency_cm-1": 254, "symmetry": "A", "relative_intensity": 4, "raman_active": true, "kinetic_energy": "O 60%, Ge 30%", "motion": "bends Ge₃O₁₀ groups"}, {"frequency_cm-1": 266, "symmetry": "A", "relative_intensity": 8, "raman_active": true, "kinetic_energy": "O 69%, Ge 24%"}, {"frequency_cm-1": 268, "symmetry": "A", "relative_intensity": 20, "raman_active": true, "kinetic_energy": "O 70%, Ge 27%", "motion": "bends Ge₃O₁₀ groups"}, {"frequency_cm-1": 277, "symmetry": "A", "relative_intensity": 15, "raman_active": true, "kinetic_energy": "O 68%, Ge 24%", "motion": "stretches Gd–O"}, {"frequency_cm-1": 284, "symmetry": "A", "relative_intensity": 9, "raman_active": true, "kinetic_energy": "O 84%", "motion": "bends Ge₃O₁₀ groups"}, {"frequency_cm-1": 303, "symmetry": "A", "relative_intensity": 19, "raman_active": true, "kinetic_energy": "O 64%, Ge 27%", "motion": "bends Ge₃O₁₀ groups"}, {"frequency_cm-1": 323, "symmetry": "A", "relative_intensity": 4, "raman_active": true, "kinetic_energy": "O 82%, Ge 16%", "motion": "bends Ge₃O₁₀ groups"}, {"frequency_cm-1": 335, "symmetry": "A", "relative_intensity": 14, "raman_active": true, "kinetic_energy": "O 90%", "motion": "bends Ge₃O₁₀ groups"}, {"frequency_cm-1": 344, "symmetry": "A", "relative_intensity": 31, "raman_active": true, "kinetic_energy": "O 86%", "motion": "bends Ge₃O₁₀ groups"}, {"frequency_cm-1": 360, "symmetry": "A", "relative_intensity": 73, "raman_active": true, "kinetic_energy": "O 87%", "motion": "bends Ge₃O₁₀ groups"}, {"frequency_cm-1": 361, "symmetry": "A", "relative_intensity": 51, "raman_active": true, "kinetic_energy": "O 80%, Ge 17%", "motion": "stretches Gd–O"}, {"frequency_cm-1": 379, "symmetry": "A", "relative_intensity": 12, "raman_active": true, "kinetic_energy": "O 92%", "motion": "stretches Gd–O"}, {"frequency_cm-1": 388, "symmetry": "A", "relative_intensity": 64, "raman_active": true, "kinetic_energy": "O 71%, Ge 27%", "motion": "bends Ge₃O₁₀ groups"}, {"frequency_cm-1": 397, "symmetry": "A", "relative_intensity": 10, "raman_active": true, "kinetic_energy": "O 89%", "motion": "stretches Gd–O"}, {"frequency_cm-1": 402, "symmetry": "A", "relative_intensity": 20, "raman_active": true, "kinetic_energy": "O 77%, Ge 20%", "motion": "bends Ge₃O₁₀ groups"}, {"frequency_cm-1": 408, "symmetry": "A", "relative_intensity": 4, "raman_active": true, "kinetic_energy": "O 89%", "motion": "bends Ge₃O₁₀ groups"}, {"frequency_cm-1": 432, "symmetry": "A", "relative_intensity": 6, "raman_active": true, "kinetic_energy": "O 91%", "motion": "bends Ge₃O₁₀ groups"}, {"frequency_cm-1": 435, "symmetry": "A", "relative_intensity": 14, "raman_active": true, "kinetic_energy": "O 78%, Ge 20%", "motion": "bends GeO₄ groups"}, {"frequency_cm-1": 448, "symmetry": "A", "relative_intensity": 15, "raman_active": true, "kinetic_energy": "O 89%", "motion": "bends Ge₃O₁₀ groups"}, {"frequency_cm-1": 475, "symmetry": "A", "relative_intensity": 16, "raman_active": true, "kinetic_energy": "O 97%", "motion": "bends Ge₃O₁₀ groups"}, {"frequency_cm-1": 512, "symmetry": "A", "relative_intensity": 12, "raman_active": true, "kinetic_energy": "O 92%", "motion": "bends Ge₃O₁₀ groups"}, {"frequency_cm-1": 544, "symmetry": "A", "relative_intensity": 12, "raman_active": true, "kinetic_energy": "O 79%, Ge 20%", "motion": "stretches Ge–O"}, {"frequency_cm-1": 638, "symmetry": "A", "relative_intensity": 67, "raman_active": true, "kinetic_energy": "O 86%", "motion": "stretches Ge–O"}, {"frequency_cm-1": 677, "symmetry": "A", "relative_intensity": 100, "raman_active": true, "kinetic_energy": "O 86%", "motion": "stretches Ge–O antisymmetrically"}, {"frequency_cm-1": 685, "symmetry": "A", "relative_intensity": 72, "raman_active": true, "kinetic_energy": "O 85%", "motion": "stretches Ge–O antisymmetrically"}, {"frequency_cm-1": 703, "symmetry": "A", "relative_intensity": 60, "raman_active": true, "kinetic_energy": "O 90%", "motion": "stretches Ge–O antisymmetrically"}, {"frequency_cm-1": 713, "symmetry": "A", "relative_intensity": 49, "raman_active": true, "kinetic_energy": "O 85%, Ge 15%", "motion": "stretches Ge–O antisymmetrically"}, {"frequency_cm-1": 744, "symmetry": "A", "relative_intensity": 49, "raman_active": true, "kinetic_energy": "O 86%", "motion": "stretches Ge–O"}, {"frequency_cm-1": 760, "symmetry": "A", "relative_intensity": 12, "raman_active": true, "kinetic_energy": "O 88%", "motion": "stretches Ge–O"}, {"frequency_cm-1": 767, "symmetry": "A", "relative_intensity": 22, "raman_active": true, "kinetic_energy": "O 92%", "motion": "stretches Ge–O"}, {"frequency_cm-1": 776, "symmetry": "A", "relative_intensity": 16, "raman_active": true, "kinetic_energy": "O 88%", "motion": "stretches Ge–O"}, {"frequency_cm-1": 778, "symmetry": "A", "relative_intensity": 10, "raman_active": true, "kinetic_energy": "O 85%, Ge 15%", "motion": "stretches Ge–O antisymmetrically"}, {"frequency_cm-1": 789, "symmetry": "A", "relative_intensity": 14, "raman_active": true, "kinetic_energy": "O 86%", "motion": "stretches Ge–O"}, {"frequency_cm-1": 805, "symmetry": "A", "relative_intensity": 57, "raman_active": true, "kinetic_energy": "O 89%", "motion": "stretches Ge–O"}, {"frequency_cm-1": 821, "symmetry": "A", "relative_intensity": 15, "raman_active": true, "kinetic_energy": "O 87%", "motion": "stretches Ge–O"}, {"frequency_cm-1": 824, "symmetry": "A", "relative_intensity": 7, "raman_active": true, "kinetic_energy": "O 97%", "motion": "stretches Ge–O"}, {"frequency_cm-1": 843, "symmetry": "A", "relative_intensity": 6, "raman_active": true, "kinetic_energy": "O 92%", "motion": "stretches Ge–O"}]}, "ground_state": {"method": "r²SCAN", "program": "dft", "energy_above_hull_meV_per_atom": 15, "magnetic_order": "ferrimagnetic", "kind_of_order_is_decided_in_this_method": false}, "notes_on_the_results": {"notes": ["Those differ slightly, which adds to the error of any difference between the runs, and can by itself fail a check.", "The field's k-mesh was a little too coarse. So HSE06's response is corrected by half of the change that PBEsol shows from that mesh to a converged one, since HSE06's electronic permittivity changed by about that share in our tests. Uncorrected, the mean electronic permittivity is 3.50. In our tests HSE06's electronic permittivity was 5% below the measured one in MnO, and 7 to 25% below PBEsol+U's in four oxides.", "The Born charges, as means over directions and each element's atoms, are 4.01 for Gd, 3.36 for Ge and −2.11 for O. A line's dipole needn't follow from the mean Born charges, since their principal values run from −2.99 to −1.23 for O.", "The remaining notes are on the crystal's structure and ground state.", "The crystal lies 15 meV per atom above another structure of this formula, one from OQMD in space group P4_12_12.", "The magnetic order is undecided, since the lowest states are too close to rank with confidence. Its opposed Gd moments are equal, as in an antiferromagnet, and it counts as ferrimagnetic only because no symmetry relates their sites."]}, "run_times": {"this_property": ["r²SCAN finite-difference Γ-point phonons with their ground state (22 atoms, 36 k-points, spin-polarised): 26 min on 16 vCPUs (AMD EPYC).", "r²SCAN single point with Berry-phase polarisation, 133 runs (22 atoms, 4×4×4 k-mesh, spin-polarised): 20 to 50 s each on 16 vCPUs, summing to 67 min.", "HSE06 single point (22 atoms, 12 k-points, spin-polarised): 39 s on 16 vCPUs (AMD EPYC).", "HSE06 DFPT permittivity and Born charges with their ground state (22 atoms, 12 k-points, spin-polarised): 32 min on 16 vCPUs (AMD EPYC).", "PBEsol single point (22 atoms, 36 k-points, spin-polarised): 30 s on 4 vCPUs (AMD EPYC).", "PBEsol single point (22 atoms, 150 k-points, spin-polarised): 54 s on 16 vCPUs (Intel Xeon).", "PBEsol single point with band energies, 2 runs (22 atoms, 150 k-points, spin-polarised): 68 s (bands at 53 k-points) and 77 s (bands at 126 k-points) on 16 vCPUs (AMD EPYC).", "PBEsol DFPT permittivity and Born charges with their ground state (22 atoms, 12 k-points, spin-polarised): 81 s on 16 vCPUs (AMD EPYC).", "PBEsol DFPT permittivity and Born charges with their ground state (22 atoms, 4×4×4 k-mesh, further k-points of its own for the field's response, spin-polarised): 2.7 min on 16 vCPUs (AMD EPYC).", "Together these used 36 vCPU-hours."]}}